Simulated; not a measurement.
{"formula": "Be2PN3", "space_group": "Cmc2_1", "property": "spin–orbit splittings at the band edges", "method": {"name": "r²SCAN with spin–orbit coupling", "program": "dft", "known_error": "In our tests on 11 semiconductors with no atom heavier than tellurium, r²SCAN's split-off energies were typically 5% under the measured ones (in Carrier and Wei, arXiv:cond-mat/0403409), while its gaps are usually too narrow, and its spin splittings have had only one test against measurement (Sakano et al., arXiv:1205.3005)."}, "notes": ["The bands, and so the gap, were made self-consistent with spin–orbit coupling, with no atom moved.", "Coordinates of k are in the reciprocal axes of the conventional cell.", "The remaining notes are on the crystal's structure and ground state.", "The gap in r²SCAN is typically 20 to 30% too narrow, by our tests."], "structure": {"cell": {"a": 8.428, "b": 4.873, "c": 4.564}, "sites": [["Be", "8b", 0.1714, 0.1613, 0], ["P", "4a", 0, 0.3236, 0.484], ["N", "4a", 0, 0.3509, 0.8554], ["N", "8b", 0.16, 0.1733, 0.3794]], "relaxed_in": "r²SCAN", "starting_structure": "a calculated one, made by putting other elements into a structure from the Materials Project or the Crystallography Open Database and relaxing it with the learned potential PET-OMat"}, "values": {"r²SCAN_gap_without_the_coupling_eV": 5.53, "r²SCAN_gap_with_the_coupling_eV": 5.53, "valence_top_at": "near k = (0.01, 0.66, 0)", "conduction_bottom_at": "Γ", "valence_spin_splitting_meV": 1, "conduction_spin_splitting_meV": 0, "conduction_spin_splitting_coefficient_α_eV_Å": "under 0.05"}, "ground_state": {"method": "r²SCAN", "program": "dft", "energy_above_hull_meV_per_atom": 0, "magnetic_order": "none"}, "notes_on_the_results": {"notes": ["Without the coupling, neither edge is a threefold level that lies clear of the other bands, so no split-off energy is given.", "Spins at the valence edge: the band's two branches lie within 1 meV of each other. The edge is a valley away from the k-points at which time reversal makes them meet, so it has no Rashba coefficient.", "Spins at the conduction edge: the band's two branches lie within 1 meV of each other. Near Γ they have no splitting that is linear in k, or one with a coefficient under 0.05 eV Å."]}, "run_times": {"this_property": ["r²SCAN+SOC single point with band energies (12 atoms, 90 k-points, with a search for the band edges): 47 s on 16 vCPUs (AMD EPYC)."]}}